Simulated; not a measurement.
{"material": "Ga on diamond(001)", "family": "contacts to diamond", "design": {"semiconductor": "diamond", "face": "(001)", "contact": "Ga", "termination": null}, "name": "Ga on diamond(001)", "semiconductor": "diamond", "semiconductor_face": "(001)", "contact": "Ga", "contact_structure": "α-gallium", "contact_space_group": "Cmce", "spin": "none, so any magnetic order is left out", "terminating_element": null, "segregated_element": null, "method": "Periodic cells of alternating semiconductor and contact, each with two interfaces and its own orientation of the contact, which takes the strain. The learned potential PET-MAD chose each cell's endings and arrangement. Our DFT code then relaxed all but the semiconductor's middle in r²SCAN (PAW, 480 eV). A barrier joins r²SCAN's Fermi level to the bulk's HSE06 band edges through the electrostatic potential in that middle, with spin–orbit coupling in the valence edge. It and the interface energy are means of the cell's two interfaces. The interface energy is against the bulk semiconductor and the strained contact, whose strain energy is the learned potential's, at the chemical potentials given, and against the pure element for any added atoms. A relaxation has settled once its forces are under 0.12 eV/Å and the next step promises under 0.03 eV, or once they are under 0.35 eV/Å and two steps have gained under 0.03 eV.", "check_against_measurements": {"summary": "This method failed its comparison with measurements on such contacts. Against published hole barriers of 38 contacts on bare or terminated diamond, it was 0.62 eV off (root mean square), and 0.31 eV too high on average. The difference between two contacts or terminations was 0.66 eV off, which ties with the 0.67 eV of predicting none. Compounds and interface energies are unchecked. That comparison came before terminated faces were made to keep their order, and a rerun of most of those cases was no better. The calculated gap is 5.30 eV, against a measured 5.47 (as quoted by Baumann and Nemanich, Journal of Applied Physics 83, 2072, 1998). So these values are this method's, and aren't known to be a real contact's.", "properties": {}}, "notes": ["with one cell, the barrier is that of the arrangement found, and another search could give a different one", "every interface is clean and at 0 K; the search lets the outer 3 to 4 Å of each crystal mix, which for a reactive metal can take up most or all of the contact, as that may be only 11 Å thick", "the search is short and can miss the lowest arrangement, and the barriers have no image lowering or band bending", "the k-mesh is shifted to leave out the zone's centre, so states at a band's very edge aren't sampled; a negative barrier means that the Fermi level lies in the band, and its size is rough", "VASP supplied the band edges' small steps from the k-mesh to the true extrema, and the spin–orbit shift"], "caution": "Some of these results are doubtful; see the notes after them.", "electron_barrier_eV": 4.78, "hole_barrier_eV": 0.52, "hse06_band_gap_eV": 5.3, "interface_energy_J_per_m2": 3.83, "values_are": "means over the cells", "cells_without_a_result": 0, "barrier_standard_error_eV": 0.14, "barrier_standard_error_is": "from the 0.14 eV by which such a contact's cells usually scatter", "chemical_potentials_against_the_elements_eV": {"C": 0.0, "Ga": 0.0}, "cells": [{"contact_face": "(001)", "contact_strains_percent": [6.3, -6.3], "area_angstrom2": 50.7, "formula": "C168Ga36", "electron_barrier_eV": 4.78, "hole_barrier_eV": 0.52, "interface_energy_J_per_m2": 3.83, "k_mesh": [4, 4, 1], "largest_force_eV_per_angstrom": 0.296, "relaxation_settled": true, "thickest_mixed_layer_angstrom": 0.0, "contact_atoms": 36, "contact_atoms_over_3.6_angstrom_from_the_semiconductors": 24, "structure_from_the_learned_potential": {"lattice_angstrom": [[-5.035, 5.035, 0.0], [-2.518, -7.553, 0.0], [-0.654, 3.045, 32.301]], "species": ["Ga", "Ga", "Ga", "Ga", "Ga", "Ga", "Ga", "Ga", "Ga", "Ga", "Ga", "Ga", "C", "C", "C", "C", "C", "C", "C", "C", "C", "C", "C", "C", "C", "C", "C", "C", "C", "C", "C", "C", "C", "C", "C", "C", "C", "C", "C", "C", "C", "C", "C", "C", "C", "C", "C", "C", "C", "C", "C", "C", "C", "C", "C", "C", "C", "C", "C", "C", "C", "C", "C", "C", "C", "C", "C", "C", "C", "C", "C", "C", "C", "C", "C", "C", "C", "C", "C", "C", "C", "C", "C", "C", "C", "C", "C", "C", "C", "C", "C", "C", "C", "C", "C", "C", "C", "C", "C", "C", "C", "C", "C", "C", "C", "C", "C", "C", "C", "C", "C", "C", "C", "C", "C", "C", "C", "C", "C", "C", "C", "C", "C", "C", "C", "C", "C", "C", "C", "C", "C", "C", "C", "C", "C", "C", "C", "C", "C", "C", "C", "C", "C", "C", "C", "C", "C", "C", "C", "C", "C", "C", "C", "C", "C", "C", "C", "C", "C", "C", "C", "C", "C", "C", "C", "C", "C", "C", "C", "C", "C", "C", "C", "C", "C", "C", "C", "C", "C", "C", "Ga", "Ga", "Ga", "Ga", "Ga", "Ga", "Ga", "Ga", "Ga", "Ga", "Ga", "Ga", "Ga", "Ga", "Ga", "Ga", "Ga", "Ga", "Ga", "Ga", "Ga", "Ga", "Ga", "Ga"], "cartesian_positions_angstrom": [[-4.923, 0.875, -12.026], [-2.94, -3.425, -12.177], [-5.563, -2.999, -11.836], [-2.017, 0.528, -11.862], [-5.327, 3.344, -11.617], [-2.297, -5.786, -11.53], [-3.702, -0.009, -9.945], [-3.841, -2.475, -9.928], [-3.747, 3.489, -9.436], [-3.821, -6.008, -9.413], [-1.426, -1.578, -9.388], [-6.127, -0.956, -9.376], [-1.268, 0.018, -8.079], [-6.28, -2.546, -8.085], [-3.771, 0.511, -7.957], [-3.786, -3.036, -7.961], [-1.265, -2.991, -7.919], [-6.292, 0.454, -7.921], [-3.79, -4.628, -7.895], [-3.772, 2.106, -7.896], [-2.512, -7.559, -7.234], [-2.502, 0.069, -7.189], [-5.055, -2.594, -7.187], [-5.024, 0.113, -7.123], [-2.534, -2.635, -7.127], [-5.047, 2.418, -7.097], [-2.515, -4.943, -7.09], [-5.04, -5.035, -7.076], [-5.008, -1.254, -6.314], [-2.545, -1.271, -6.317], [-5.049, 3.748, -6.286], [-2.503, -6.281, -6.279], [-5.107, -3.788, -6.193], [-2.455, 1.266, -6.194], [-5.023, 1.258, -6.124], [-2.53, -3.776, -6.123], [-3.774, -1.262, -5.383], [-1.273, -1.264, -5.392], [-6.277, -1.263, -5.386], [-3.81, 3.77, -5.336], [-3.75, -6.296, -5.337], [-3.754, 1.256, -5.302], [-3.807, -3.777, -5.307], [-6.295, 1.254, -5.28], [-1.252, -0.007, -4.465], [-6.302, -2.519, -4.464], [-3.766, -0.008, -4.451], [-3.788, -2.517, -4.452], [-1.263, -2.516, -4.448], [-6.289, -0.012, -4.446], [-3.777, 2.515, -4.435], [-3.776, -5.037, -4.442], [-2.518, -5.036, -3.561], [-2.518, -2.518, -3.561], [-2.518, 0.0, -3.561], [-5.036, -2.518, -3.561], [-5.036, 0.0, -3.561], [-5.036, 2.518, -3.561], [-2.518, -7.553, -3.561], [-5.036, -5.036, -3.561], [-2.518, -3.777, -2.67], [-2.518, -1.259, -2.67], [-2.518, 1.259, -2.67], [-5.036, -1.259, -2.67], [-5.036, 1.259, -2.67], [-5.036, 3.777, -2.67], [-2.518, -6.294, -2.67], [-5.036, -3.777, -2.67], [-6.294, -1.259, -1.78], [-6.294, 1.259, -1.78], [-1.259, -1.259, -1.78], [-3.777, -3.777, -1.78], [-3.777, -1.259, -1.78], [-3.777, 1.259, -1.78], [-6.294, -3.777, -1.78], [-1.259, 1.259, -1.78], [-6.294, 0.0, -0.89], [-1.259, -2.518, -0.89], [-1.259, 0.0, -0.89], [-3.777, -2.518, -0.89], [-3.777, 0.0, -0.89], [-3.777, 2.518, -0.89], [-6.294, -2.518, -0.89], [-3.777, -5.036, -0.89], [-5.036, -2.518, 0.0], [-5.036, 0.0, 0.0], [-5.036, 2.518, 0.0], [-2.518, -5.036, 0.0], [-2.518, -2.518, 0.0], [-2.518, 0.0, 0.0], [-5.036, -5.036, 0.0], [-2.518, -7.553, 0.0], [-5.036, -1.259, 0.89], [-5.036, 1.259, 0.89], [-5.036, 3.777, 0.89], [-2.518, -3.777, 0.89], [-2.518, -1.259, 0.89], [-2.518, 1.259, 0.89], [-5.036, -3.777, 0.89], [-2.518, -6.294, 0.89], [-3.777, -3.777, 1.78], [-3.777, -1.259, 1.78], [-3.777, 1.259, 1.78], [-6.294, -1.259, 1.78], [-6.294, 1.259, 1.78], [-1.259, -1.259, 1.78], [-1.259, 1.259, 1.78], [-6.294, -3.777, 1.78], [-3.777, -2.518, 2.67], [-3.777, 0.0, 2.67], [-3.777, 2.518, 2.67], [-6.294, 0.0, 2.67], [-1.259, -2.518, 2.67], [-1.259, 0.0, 2.67], [-3.777, -5.036, 2.67], [-6.294, -2.518, 2.67], [-2.518, -5.036, 3.561], [-2.518, -2.518, 3.561], [-2.518, 0.0, 3.561], [-5.036, -2.518, 3.561], [-5.036, 0.0, 3.561], [-5.036, 2.518, 3.561], [-2.518, -7.553, 3.561], [-5.036, -5.036, 3.561], [-2.512, -6.295, 4.442], [-2.515, -1.258, 4.451], [-5.041, -3.774, 4.448], [-5.04, 1.256, 4.456], [-5.038, -1.257, 4.449], [-2.516, 1.258, 4.45], [-5.035, 3.772, 4.451], [-2.517, -3.772, 4.448], [-3.777, -1.25, 5.325], [-3.783, 1.26, 5.329], [-3.785, 3.785, 5.339], [-3.775, -3.778, 5.333], [-3.761, -6.295, 5.336], [-1.264, -3.778, 5.351], [-1.251, -1.268, 5.347], [-6.302, -1.252, 5.346], [-3.775, -2.51, 6.211], [-3.783, 0.005, 6.212], [-6.31, -2.502, 6.236], [-3.786, 2.523, 6.216], [-3.763, -5.042, 6.223], [-1.248, -0.013, 6.229], [-6.302, 0.01, 6.248], [-1.254, -2.528, 6.25], [-5.035, -5.035, 7.052], [-2.516, -0.023, 7.082], [-5.039, -2.493, 7.076], [-2.521, -2.552, 7.122], [-5.034, 0.037, 7.113], [-7.56, -2.521, 7.172], [-5.032, 2.528, 7.168], [-2.521, -5.053, 7.172], [-5.037, -3.769, 7.891], [-2.521, 1.252, 7.905], [-5.025, -1.189, 7.964], [-2.526, -1.325, 7.974], [-2.544, -3.798, 8.066], [-5.017, 1.278, 8.068], [-5.027, 3.8, 8.096], [-2.528, -6.321, 8.098], [-3.778, -1.263, 8.849], [-3.879, -3.788, 8.865], [-3.684, 1.265, 8.882], [-6.18, -3.761, 8.902], [-1.374, 1.242, 8.912], [-6.224, -1.235, 8.968], [-1.328, -1.279, 8.976], [-1.264, -3.778, 9.028], [-4.19, -2.52, 9.662], [-3.371, -0.014, 9.671], [-4.239, -5.038, 9.707], [-3.314, 2.526, 9.706], [-5.786, -2.508, 9.728], [-1.776, -0.011, 9.738], [-6.263, -0.015, 9.876], [-1.291, -2.499, 9.887], [-2.81, -5.174, 11.188], [-4.721, 2.662, 11.164], [-2.879, -2.496, 11.186], [-4.706, -0.058, 11.193], [-6.376, -2.367, 11.67], [-1.293, -0.003, 11.737], [-4.361, -1.713, 13.237], [-2.449, -3.924, 13.371], [-4.826, 1.327, 13.34], [-2.184, 1.479, 13.699], [-5.978, -3.825, 13.78], [-1.675, -1.413, 13.869], [-3.559, -4.492, 15.571], [-5.026, 3.879, 15.848], [-4.222, -0.292, 15.35], [-5.156, -2.648, 16.277], [-1.825, 0.511, 16.143], [-6.068, 1.388, 15.954], [-2.498, -5.633, 17.746], [-4.196, 3.115, 18.16], [-3.19, -1.37, 17.661], [-5.612, -1.931, 18.81], [-2.492, 1.349, 18.592], [-1.507, -3.083, 18.611]]}, "structure_relaxed_in_r2scan": {"lattice_angstrom": [[-5.035, 5.035, 0.0], [-2.518, -7.553, 0.0], [-1.295, 3.33, 32.256]], "species": ["Ga", "Ga", "Ga", "Ga", "Ga", "Ga", "Ga", "Ga", "Ga", "Ga", "Ga", "Ga", "C", "C", "C", "C", "C", "C", "C", "C", "C", "C", "C", "C", "C", "C", "C", "C", "C", "C", "C", "C", "C", "C", "C", "C", "C", "C", "C", "C", "C", "C", "C", "C", "C", "C", "C", "C", "C", "C", "C", "C", "C", "C", "C", "C", "C", "C", "C", "C", "C", "C", "C", "C", "C", "C", "C", "C", "C", "C", "C", "C", "C", "C", "C", "C", "C", "C", "C", "C", "C", "C", "C", "C", "C", "C", "C", "C", "C", "C", "C", "C", "C", "C", "C", "C", "C", "C", "C", "C", "C", "C", "C", "C", "C", "C", "C", "C", "C", "C", "C", "C", "C", "C", "C", "C", "C", "C", "C", "C", "C", "C", "C", "C", "C", "C", "C", "C", "C", "C", "C", "C", "C", "C", "C", "C", "C", "C", "C", "C", "C", "C", "C", "C", "C", "C", "C", "C", "C", "C", "C", "C", "C", "C", "C", "C", "C", "C", "C", "C", "C", "C", "C", "C", "C", "C", "C", "C", "C", "C", "C", "C", "C", "C", "C", "C", "C", "C", "C", "C", "Ga", "Ga", "Ga", "Ga", "Ga", "Ga", "Ga", "Ga", "Ga", "Ga", "Ga", "Ga", "Ga", "Ga", "Ga", "Ga", "Ga", "Ga", "Ga", "Ga", "Ga", "Ga", "Ga", "Ga"], "cartesian_positions_angstrom": [[-5.221, 0.856, -11.926], [-3.014, -3.558, -12.273], [-5.504, -2.876, -11.738], [-2.082, 0.488, -11.779], [-5.302, 3.465, -11.625], [-2.347, -5.909, -11.538], [-3.748, 0.025, -9.919], [-3.746, -2.456, -9.895], [-3.75, 3.468, -9.397], [-3.788, -5.978, -9.366], [-1.434, -1.579, -9.362], [-6.125, -0.946, -9.35], [-1.269, 0.013, -8.087], [-6.283, -2.535, -8.085], [-3.764, 0.484, -7.944], [-3.787, -3.014, -7.948], [-1.27, -2.983, -7.915], [-6.289, 0.464, -7.913], [-3.794, -4.614, -7.899], [-3.767, 2.102, -7.902], [-2.517, -7.552, -7.236], [-2.5, 0.054, -7.18], [-5.049, -2.58, -7.182], [-5.02, 0.103, -7.12], [-2.539, -2.618, -7.118], [-5.044, 2.426, -7.107], [-2.517, -4.939, -7.099], [-5.039, -5.035, -7.077], [-5.015, -1.25, -6.314], [-2.541, -1.269, -6.306], [-5.05, 3.756, -6.296], [-2.506, -6.27, -6.293], [-5.106, -3.783, -6.2], [-2.453, 1.263, -6.201], [-5.024, 1.259, -6.128], [-2.53, -3.772, -6.123], [-3.781, -1.261, -5.382], [-1.268, -1.258, -5.39], [-6.284, -1.256, -5.393], [-3.812, 3.776, -5.343], [-3.745, -6.291, -5.345], [-3.752, 1.261, -5.307], [-3.806, -3.779, -5.308], [-6.294, 1.261, -5.28], [-1.252, 0.0, -4.467], [-6.304, -2.512, -4.467], [-3.765, -0.006, -4.453], [-3.788, -2.514, -4.453], [-1.262, -2.505, -4.444], [-6.29, -0.01, -4.445], [-3.778, 2.521, -4.438], [-3.775, -5.038, -4.438], [-2.518, -5.036, -3.561], [-2.518, -2.518, -3.561], [-2.518, 0.0, -3.561], [-5.036, -2.518, -3.561], [-5.036, 0.0, -3.561], [-5.036, 2.518, -3.561], [-2.518, -7.553, -3.561], [-5.036, -5.036, -3.561], [-2.518, -3.777, -2.67], [-2.518, -1.259, -2.67], [-2.518, 1.259, -2.67], [-5.036, -1.259, -2.67], [-5.036, 1.259, -2.67], [-5.036, 3.777, -2.67], [-2.518, -6.294, -2.67], [-5.036, -3.777, -2.67], [-6.294, -1.259, -1.78], [-6.294, 1.259, -1.78], [-1.259, -1.259, -1.78], [-3.777, -3.777, -1.78], [-3.777, -1.259, -1.78], [-3.777, 1.259, -1.78], [-6.294, -3.777, -1.78], [-1.259, 1.259, -1.78], [-6.294, 0.0, -0.89], [-1.259, -2.518, -0.89], [-1.259, 0.0, -0.89], [-3.777, -2.518, -0.89], [-3.777, 0.0, -0.89], [-3.777, 2.518, -0.89], [-6.294, -2.518, -0.89], [-3.777, -5.036, -0.89], [-5.036, -2.518, 0.0], [-5.036, 0.0, 0.0], [-5.036, 2.518, 0.0], [-2.518, -5.036, 0.0], [-2.518, -2.518, 0.0], [-2.518, 0.0, 0.0], [-5.036, -5.036, 0.0], [-2.518, -7.553, 0.0], [-5.036, -1.259, 0.89], [-5.036, 1.259, 0.89], [-5.036, 3.777, 0.89], [-2.518, -3.777, 0.89], [-2.518, -1.259, 0.89], [-2.518, 1.259, 0.89], [-5.036, -3.777, 0.89], [-2.518, -6.294, 0.89], [-3.777, -3.777, 1.78], [-3.777, -1.259, 1.78], [-3.777, 1.259, 1.78], [-6.294, -1.259, 1.78], [-6.294, 1.259, 1.78], [-1.259, -1.259, 1.78], [-1.259, 1.259, 1.78], [-6.294, -3.777, 1.78], [-3.777, -2.518, 2.67], [-3.777, 0.0, 2.67], [-3.777, 2.518, 2.67], [-6.294, 0.0, 2.67], [-1.259, -2.518, 2.67], [-1.259, 0.0, 2.67], [-3.777, -5.036, 2.67], [-6.294, -2.518, 2.67], [-2.518, -5.036, 3.561], [-2.518, -2.518, 3.561], [-2.518, 0.0, 3.561], [-5.036, -2.518, 3.561], [-5.036, 0.0, 3.561], [-5.036, 2.518, 3.561], [-2.518, -7.553, 3.561], [-5.036, -5.036, 3.561], [-2.518, -6.294, 4.449], [-2.518, -1.258, 4.45], [-5.036, -3.776, 4.452], [-5.036, 1.256, 4.45], [-5.036, -1.259, 4.452], [-2.522, 1.26, 4.45], [-5.037, 3.774, 4.449], [-2.512, -3.774, 4.449], [-3.776, -1.262, 5.335], [-3.785, 1.261, 5.337], [-3.788, 3.778, 5.339], [-3.767, -3.78, 5.333], [-3.77, -6.301, 5.338], [-1.257, -3.777, 5.351], [-1.254, -1.264, 5.345], [-6.302, -1.256, 5.346], [-3.77, -2.522, 6.216], [-3.779, 0.002, 6.215], [-6.303, -2.51, 6.235], [-3.788, 2.521, 6.224], [-3.762, -5.042, 6.22], [-1.246, -0.013, 6.238], [-6.3, 0.008, 6.249], [-1.251, -2.525, 6.249], [-5.033, -5.038, 7.056], [-2.517, -0.027, 7.086], [-5.033, -2.495, 7.082], [-2.515, -2.551, 7.124], [-5.034, 0.03, 7.119], [-7.552, -2.52, 7.174], [-5.033, 2.518, 7.175], [-2.52, -5.04, 7.172], [-5.038, -3.772, 7.902], [-2.513, 1.249, 7.908], [-5.028, -1.194, 7.971], [-2.523, -1.326, 7.983], [-2.538, -3.787, 8.078], [-5.012, 1.267, 8.076], [-5.024, 3.788, 8.094], [-2.526, -6.312, 8.089], [-3.778, -1.261, 8.851], [-3.873, -3.784, 8.874], [-3.679, 1.263, 8.881], [-6.191, -3.767, 8.899], [-1.358, 1.247, 8.906], [-6.236, -1.247, 8.945], [-1.316, -1.274, 8.977], [-1.258, -3.778, 9.024], [-4.197, -2.513, 9.666], [-3.363, -0.012, 9.675], [-4.226, -5.037, 9.71], [-3.306, 2.521, 9.707], [-5.804, -2.513, 9.71], [-1.758, -0.006, 9.73], [-6.27, -0.024, 9.864], [-1.278, -2.501, 9.888], [-2.818, -5.164, 11.157], [-4.697, 2.637, 11.134], [-2.881, -2.511, 11.154], [-4.713, -0.055, 11.158], [-6.428, -2.363, 11.607], [-1.354, 0.102, 11.745], [-4.557, -1.751, 13.197], [-2.553, -3.911, 13.366], [-4.899, 1.294, 13.316], [-2.236, 1.525, 13.759], [-6.21, -3.841, 13.717], [-1.936, -1.323, 13.814], [-3.573, -4.595, 15.661], [-5.278, 3.729, 15.807], [-4.207, -0.319, 15.23], [-5.346, -2.911, 16.182], [-1.901, 0.512, 16.25], [-6.153, 1.279, 15.844], [-2.874, -5.412, 18.089], [-4.675, 3.149, 18.292], [-3.684, -1.285, 17.569], [-6.03, -1.902, 18.521], [-2.937, 1.342, 18.474], [-1.991, -2.85, 18.529]]}}], "notes_on_the_results": {"notes": ["at hole barriers under 0.59 eV the Fermi level is inside r²SCAN's own valence band, whose holes may hold the barrier up"]}, "run_times": ["structure search with the learned potential PET-MAD (204 atoms): 1,233 s on 16 vCPUs (AMD EPYC).", "r²SCAN relaxation in our DFT code (204 atoms): 290 s on 16 vCPUs (AMD EPYC).", "r²SCAN single point in our DFT code (204 atoms): 262 s on 16 vCPUs (AMD EPYC)."]}